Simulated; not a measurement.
{"formula": "Ca2(PO4)Cl", "space_group": "Pbcm", "property": "spin–orbit splittings at the band edges", "method": {"name": "r²SCAN with spin–orbit coupling", "program": "dft", "known_error": "In our tests on 11 semiconductors with no atom heavier than tellurium, r²SCAN's split-off energies were typically 5% under the measured ones (in Carrier and Wei, arXiv:cond-mat/0403409), while its gaps are usually too narrow, and its spin splittings have had only one test against measurement (Sakano et al., arXiv:1205.3005)."}, "notes": ["The bands, and so the gap, were made self-consistent with spin–orbit coupling, with no atom moved.", "The crystal has an inversion, which with time reversal keeps every level twofold, so no band's spins are split.", "Coordinates of k are in the reciprocal axes of the conventional cell.", "The remaining notes are on the crystal's structure and ground state.", "The gap in r²SCAN is typically 20 to 30% too narrow, by our tests."], "values": {"r²SCAN_gap_without_the_coupling_eV": 6.12, "r²SCAN_gap_with_the_coupling_eV": 6.12, "valence_top_at": "zone-boundary point k = (0.5, 0, 0)", "conduction_bottom_at": "Γ", "valence_spin_splitting_meV": 0, "valence_spin_splitting_coefficient_α_eV_Å": 0, "conduction_spin_splitting_meV": 0, "conduction_spin_splitting_coefficient_α_eV_Å": 0}, "structure": {"cell": {"a": 6.169, "b": 6.984, "c": 10.798}, "sites": [["Ca", "4c", 0.1323, 0.25, 0], ["Ca", "4d", 0.37, 0.5286, 0.25], ["P", "4c", 0.6358, 0.25, 0], ["O", "8e", 0.217, 0.576, 0.0231], ["O", "8e", 0.4878, 0.2284, 0.6151], ["Cl", "4d", 0.0124, 0.2878, 0.25]], "relaxed_in": "r²SCAN", "starting_structure": "a measured one from the Crystallography Open Database"}, "ground_state": {"method": "r²SCAN", "program": "dft", "energy_above_hull_meV_per_atom": 0, "magnetic_order": "none"}, "notes_on_the_results": {"notes": ["Without the coupling, neither edge is a threefold level that lies clear of the other bands, so no split-off energy is given."]}, "run_times": {"this_property": ["r²SCAN+SOC single point with band energies (32 atoms, 24 k-points, with a search for the band edges over many further k-points): 31 s on 16 vCPUs (AMD EPYC)."]}}